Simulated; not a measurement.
{"formula": "C10H8Cl4CuN2", "space_group": "P-1", "property": "relaxed structure and formation energy", "method": {"name": "r²SCAN+rVV10", "program": "dft", "known_error": "On molecular and organic crystals with hydrogen in our tests, none with a Hubbard U, it put 14 formation energies 0.1 eV per atom below their measured enthalpies, and made volumes 5% too small, on average. Its competing phases and elements may have used any of our builds. Put on one zero, their energies agreed within 0.13 meV per atom in nine of ten, but about one magnetic run in fifty ended in another state."}, "notes": ["The hull is built from a list of measured and predicted phases of these elements, in the same method. Most of those were relaxed by a learned potential and then loosely by DFT, which in a few left the potential's cell as it was.", "In our tests the cohesive energies of 22 transition metals missed by 0.4 eV per atom on average, and a compound carries its elements' errors in proportion.", "The formation energy leaves out zero-point energy, which matters with so much hydrogen.", "The cohesive energy is relative to free atoms, and not to free molecules.", "An organic compound can lie far above the hull and still keep, since its bonds change only over high barriers.", "The groups are judged by their atoms' distances, and leave out bonds to metals.", "A label such as N1 counts that element's sites, in the structure's order.", "The formation energy is relative to N₂ molecules, H₂ molecules, fcc Cu, graphite and Cl₂ molecules.", "Our list of phases has no other structure of this formula, so none was compared.", "r²SCAN binds monovalent Cu in halides too weakly against divalent Cu and the metal, by 0.3 to 0.5 eV for each Cu atom in our tests against measurement. So it makes the real CuCl, CuBr and CuI unstable, and halides with less Cu too stable.", "Without a U, the gap in r²SCAN+rVV10 of a compound with moments on an open d shell can be several times too narrow.", "r²SCAN+rVV10 can choose the wrong magnetic order, or give one to a crystal that really has none."], "structure": {"cell": {"a": 8.31, "b": 8.477, "c": 10.248, "alpha": 74.99, "beta": 69.53, "gamma": 68.45}, "sites": [["N", "2i", 0.0914, 0.0039, 0.2429], ["N", "2i", 0.1855, 0.2526, 0.8249], ["H", "2i", 0.0321, 0.3213, 0.412], ["H", "2i", 0.0456, 0.2796, 0.0312], ["H", "2i", 0.2144, 0.462, 0.0491], ["H", "2i", 0.3277, 0.8659, 0.1171], ["H", "2i", 0.3598, 0.2664, 0.2824], ["H", "2i", 0.4604, 0.5259, 0.8379], ["H", "2i", 0.5137, 0.0289, 0.138], ["H", "2i", 0.4733, 0.5923, 0.3806], ["Cu", "2i", 0.0357, 0.1226, 0.8075], ["C", "2i", 0.0127, 0.1257, 0.3256], ["C", "2i", 0.1031, 0.2237, 0.3438], ["C", "2i", 0.1525, 0.3134, 0.9434], ["C", "2i", 0.2469, 0.4134, 0.952], ["C", "2i", 0.2697, 0.9685, 0.1799], ["C", "2i", 0.2854, 0.19, 0.2736], ["C", "2i", 0.3153, 0.2898, 0.7129], ["C", "2i", 0.3709, 0.0586, 0.1923], ["C", "2i", 0.3824, 0.4499, 0.8345], ["C", "2i", 0.4189, 0.3863, 0.712], ["Cl", "2i", 0.1359, 0.6272, 0.2868], ["Cl", "2i", 0.2015, 0.8698, 0.912], ["Cl", "2i", 0.2118, 0.8421, 0.5838], ["Cl", "2i", 0.3538, 0.2061, 0.5648]], "relaxed_in": "r²SCAN+rVV10", "before_relaxation": {"source": "a measured one from the Crystallography Open Database", "space_group": "P-1", "cell": {"a": 8.436, "b": 8.486, "c": 10.567, "alpha": 76.88, "beta": 70.04, "gamma": 70.53}, "sites": [["N", "2i", 0.0875, 0.0151, 0.2412], ["N", "2i", 0.192, 0.2486, 0.8259], ["H", "2i", 0.0461, 0.3066, 0.4084], ["H", "2i", 0.0673, 0.2929, 0.0135], ["H", "2i", 0.2256, 0.4553, 0.0309], ["H", "2i", 0.316, 0.9042, 0.1222], ["H", "2i", 0.3423, 0.2626, 0.2926], ["H", "2i", 0.4529, 0.5101, 0.8449], ["H", "2i", 0.4784, 0.0513, 0.1544], ["H", "2i", 0.4829, 0.6039, 0.3519], ["Cu", "2i", 0.0397, 0.1159, 0.8095], ["C", "2i", 0.0137, 0.131, 0.326], ["C", "2i", 0.1032, 0.226, 0.3489], ["C", "2i", 0.1589, 0.3145, 0.9388], ["C", "2i", 0.2525, 0.4118, 0.9505], ["C", "2i", 0.2605, 0.9871, 0.1798], ["C", "2i", 0.2786, 0.1985, 0.2817], ["C", "2i", 0.3224, 0.2832, 0.7213], ["C", "2i", 0.3585, 0.075, 0.1982], ["C", "2i", 0.3874, 0.4437, 0.8402], ["C", "2i", 0.425, 0.3777, 0.7235], ["Cl", "2i", 0.1248, 0.6435, 0.2763], ["Cl", "2i", 0.1966, 0.8754, 0.9098], ["Cl", "2i", 0.2061, 0.8418, 0.587], ["Cl", "2i", 0.362, 0.196, 0.5774]]}}, "values": {"formation_energy_eV_per_atom": -0.14, "energy_above_hull_meV_per_atom": 295, "cohesive_energy_eV_per_atom": 4.73, "band_gap_eV": 1.48, "gap_is_direct": false, "least_direct_gap_eV": 1.54, "density_g_per_cm3": 1.93, "volume_Å3_per_atom": 12.44, "magnetic_order": "antiferromagnetic", "kind_of_order_is_decided_in_this_method": true, "net_moment_μB_per_formula_unit": 0.0, "covalent_groups_of_non_metals_per_formula_unit": {"C5H4ClN": 2}, "dimensions_of_bonding": 0, "is_polar": false, "nearest_neighbours_Å": {"H–C": 1.08, "N–C": 1.33, "C–Cl": 1.72, "N–Cu": 2.01, "Cu–Cl": 2.27}, "neighbours": {"N1 and N2": "2 C at 1.33 to 1.34 Å (118° apart) and 1 Cu at 2.01 to 2.02 Å", "H1, H2, H3, H4, H5, H6, H7 and H8": "1 C at 1.08 Å", "Cu": "2 N at 2.01 and 2.02 Å (171° apart) and 3 Cl (1 at 2.27, 1 at 2.30 and 1 at 2.86 Å) [1 more Cl at 3.09 Å]", "C1 and C7": "1 N at 1.33 Å, 1 C at 1.38 to 1.39 Å (N–C–C 124°) and 1 Cl at 1.72 Å", "C2, C4, C6, C8, C9 and C10": "1 H at 1.08 Å and 2 C at 1.38 to 1.39 Å (C–C–C 118 to 120°)", "C3 and C5": "1 H at 1.08 Å, 1 N at 1.34 Å and 1 C at 1.38 Å (N–C–C 122°)", "Cl1": "1 Cu at 2.27 Å", "Cl2": "2 Cu at 2.30 and 2.86 Å (98° apart)", "Cl3 and Cl4": "1 C at 1.72 Å"}, "shortest_distances_of_other_pairs_Å": {"Cu–C": 2.86, "Cu–Cu": 3.91}, "lowest_mixture_of_other_formulas": [{"formula": "NH4Cl", "space_group": "P-43m", "share_of_atoms": 0.48, "formation_energy_eV_per_atom": -0.706, "structure_is_from": "the Materials Project"}, {"formula": "C", "share_of_atoms": 0.4}, {"formula": "CuCl2", "space_group": "C2/m", "share_of_atoms": 0.12, "formation_energy_eV_per_atom": -0.804, "structure_is_from": "the Materials Project"}], "energy_above_that_mixture_meV_per_atom": 295}, "measured": ["Measured at 295 K: a = 8.436 Å, b = 8.486 Å, c = 10.567 Å, α = 76.88°, β = 70.04° and γ = 70.53° (Awwadi et al., Crystal Growth & Design, 2011; COD 4501212). The relaxed volume is 6.5% smaller. In the measured cell, the relaxed fractional coordinates put every atom but H within 0.18 Å of its measured place, and every H within 0.32 Å. A measured place of H is often rough, above all where it was found with X-rays, which hardly see H and put it too near the atom that it is bonded to."], "notes_on_the_results": {"notes": ["DFT reaches this structure both by itself and after a learned potential has taken the relaxation's first steps. No distortion of lower symmetry was looked for, except any that an order of spins or orbitals brings, so the crystal may be unstable against one.", "The lowest orders that were compared lie within 1 meV per magnetic atom of each other, so in this method the crystal would order only below about 10 K, if at all, unless other pairs of spins couple more strongly.", "Its volume ends 6% smaller than in the measured structure from which it began. The calculation leaves out thermal and zero-point expansion.", "Through its 2 N and 3 Cl, Cu shares an edge with 1 Cu. That count leaves out C.", "The strongest bonds, judged by their lengths, form separate Cu₂C₂₀N₄H₁₆Cl₈ groups, and the shortest contact between those is H–H at 2.52 Å. Between atoms other than H it is C–C at 3.27 Å.", "The band gap is indirect, from Γ to the zone-boundary point k = (0.5, 0.5, 0.5). The least direct gap lies at the zone-boundary point k = (0.5, 0.5, 0). Here k is in the reciprocal axes of the conventional cell."]}, "run_times": {"relaxation_and_ground_state": ["The learned potential PET-MAD, first guess at the structure, which DFT may not use (50 atoms): 43 s on 4 vCPUs (AMD EPYC).", "r²SCAN+rVV10 single point, 26 runs: from 7 s (50 atoms, 12 k-points, light settings) to 30 s (50 atoms, 12 k-points, spin-polarised, light settings) on 16 vCPUs, summing to 7.4 min.", "r²SCAN+rVV10 relaxation, 5 runs (50 atoms, spin-polarised): from 20 s (18 k-points, 2 steps) to 3.5 min (80 k-points, 2 steps) on 16 vCPUs (Intel Xeon), summing to 7.5 min.", "r²SCAN+rVV10 single point with band energies, 3 runs (50 atoms, 80 k-points, spin-polarised): from 2.0 min (bands at 15 k-points) to 4.1 min (bands at 96 k-points) on 16 vCPUs (Intel Xeon), summing to 8.9 min.", "Together these used 6.4 vCPU-hours."]}}